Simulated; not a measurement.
{"formula": "AgICl2", "space_group": "C2/m", "property": "orbital make-up of the electronic states", "method": {"name": "r²SCAN+rVV10, with Löwdin's projections of the states", "program": "our DFT code", "known_error": "In our tests on 61 crystals, our DFT code and VASP agreed within 0.05 eV on a centre and 1 point on a share nine times in ten, but another choice of orbitals often changes a share by 10 to 60% of itself, and typically moves a centre by 0.1 eV, or by 0.3 for an early metal's d and 0.7 for a metal's p."}, "notes": ["Our DFT code projects the states on free atoms' orbitals, made orthogonal by Löwdin's method, and our own script averages over energy, so counts and shares are approximate.", "A shell's centre is the mean energy of the middle 80% of its filled states, over all its element's atoms, and its marks are the means around their 10% and 90% points. Its count includes its share of the bonds, so a formally empty shell has one too.", "Energies are from the valence-band top, and states are counted down to −12 eV, or −17 for I 5p and Cl 3p. A shell may have gaps between its marks, so its centre is a mean and needn't be a level. Weight in a distant band can pull a mark far out, and the centre too.", "The shares of the highest filled and the lowest empty state are means over any states that are degenerate with them. Those within 0.3 eV can differ, since a flatter band nearby can outweigh that state.", "The rest of the states lies in shells that aren't named, such as most elements' outer s, or in no orbital, as between the atoms. Most metals' empty p shells aren't projected on, so their neighbours' counts and shares take in part of that weight.", "These states are calculated without spin–orbit coupling, which would split I 5p."], "caution": "The crystal's structure or ground state is in some doubt; see the notes after the results.", "values": {"filled_shells": {"Ag 4d": {"electrons_per_atom": 9.9, "centre_eV": -2.65, "lower_mark_eV": -4.4, "upper_mark_eV": -1.4}, "I 5p": {"electrons_per_atom": 4.8, "centre_eV": -1.99, "lower_mark_eV": -5.7, "upper_mark_eV": -0.5}, "Cl 3p": {"electrons_per_atom": 5.4, "centre_eV": -3.81, "lower_mark_eV": -5.7, "upper_mark_eV": -1.3}}, "shares_within_0.3_eV_of_the_valence_band_top_percent": {"I 5p": 72, "Cl 3p": 19, "Ag 4d": 8, "the rest": 1}, "shares_within_0.3_eV_of_the_conduction_band_bottom_percent": {"I 5p": 54, "Cl 3p": 24, "Ag 4d": 2, "the rest": 20}, "shares_of_the_highest_filled_state_percent": {"I 5p": 74, "Cl 3p": 17, "Ag 4d": 9}, "shares_of_the_lowest_empty_state_percent": {"I 5p": 48, "Cl 3p": 16, "Ag 4d": 3, "the rest": 34}}, "structure": {"cell": {"a": 7.103, "b": 4.081, "c": 7.485, "beta": 92.1}, "sites": [["Ag", "2a", 0, 0, 0], ["I", "2d", 0, 0.5, 0.5], ["Cl", "4i", 0.3402, 0, 0.1839]], "relaxed_in": "r²SCAN+rVV10", "starting_structure": "a calculated one from the Alexandria database"}, "ground_state": {"method": "r²SCAN+rVV10", "program": "our DFT code", "energy_above_hull_meV_per_atom": 31, "magnetic_order": "none"}, "notes_on_the_results": {"notes": ["The remaining notes are on the crystal's structure and ground state.", "At its size, the gap in r²SCAN+rVV10 is typically 20 to 40% too narrow, by our tests, and can be under half the real one."]}, "run_times": {"this_property": ["Our DFT code, r²SCAN+rVV10 single point with density of states (4 atoms, 256 k-points, 2,048-point k-mesh for the density of states): 12 s on 16 vCPUs (Intel Xeon)."]}}